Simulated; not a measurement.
{"formula": "NaFe4Sb12", "space_group": "Im-3", "property": "Bader charges", "method": {"name": "r²SCAN, with Bader's analysis of the density", "program": "our DFT code", "known_error": "In our tests on over 100 crystals, our DFT code's and VASP's mean charges of an element differed by 0.01 e in the median, and by about 0.3 e at most, in perchlorates, where our DFT code's match a calculation with all the electrons."}, "notes": ["A Bader charge is not an oxidation state: in a salt it's usually smaller, and in an alloy it also counts how the atoms share the space.", "Our own script averages the atoms' charges, and gives any maximum of the density on a bond between two like atoms of a non-metal or metalloid to those atoms.", "Electrons between the atoms, as in an electride, count as an atom's unless the density has a maximum there.", "The values leave out spin–orbit coupling.", "The remaining notes are on the crystal's structure and ground state.", "r²SCAN puts the magnetic metals Cr, Fe and Co too low in energy beside many of their compounds, so one that has been made can seem unstable, most of all where that element is among its competing phases.", "r²SCAN can give a metal moments that are too large, or that the real one lacks, and can choose the wrong order."], "values": {"mean_charges_e": {"Na": 0.85, "Fe": 0.05, "Sb": -0.09}, "mean_basin_volumes_Å3": {"Na": 9.9, "Fe": 13.6, "Sb": 27.3}}, "structure": {"cell": {"a": 9.22}, "sites": [["Na", "2a", 0, 0, 0], ["Fe", "8c", 0.25, 0.25, 0.25], ["Sb", "24g", 0, 0.1587, 0.3376]], "relaxed_in": "r²SCAN", "starting_structure": "a calculated one from the Materials Project"}, "ground_state": {"method": "r²SCAN", "program": "our DFT code", "energy_above_hull_meV_per_atom": 37, "magnetic_order": "antiferromagnetic"}, "run_times": {"this_property": ["Our DFT code, r²SCAN single point with Bader charges (34 atoms, 128 k-points, spin-polarised): 66 s on 16 vCPUs (AMD EPYC)."]}}